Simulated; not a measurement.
{"formula": "AgZn2AlSe4", "space_group": "I-42m", "property": "point defect", "of": {"defect": "Zn on Al's site"}, "method": {"name": "DD-RSH-CAM supercell at one k-point, with the atoms held where r²SCAN left them after a search in PBEsol, and corrected for its size", "program": "VASP 6.6.1, with our DFT code for the band gap and the permittivities, and pydefect 0.10.1 for the correction"}, "notes": ["Charges from +1 to −1 were calculated, in a supercell of 48 atoms whose images lie 10.8 Å apart. There, at one mean-value k-point, away from Γ, VASP relaxed ten defect structures with PBEsol, and then, with r²SCAN, the best at each charge that the defect held. A relaxation stops, often at its first step in the second functional, once it is predicted to gain under 4 meV more in the first or 8 meV in the second, and that gain is counted. One that runs out of steps may have up to 50 meV left. The size correction (after Kumagai and Oba) uses a static permittivity of 9.0 to 9.3 by axis.", "This Zn has no valence electron left to give once the defect's charge is −1, so at +1 the further holes are on the host's atoms. Only the nearest neighbours are listed, so longer bonds may be left out.", "The remaining notes are on the crystal's structure and ground state.", "r²SCAN puts Cu's and Ag's filled d levels too high, so such a compound's gap is typically 0.6 to 1.1 eV too narrow, and can close."], "caution": "Some of these results are doubtful; see the notes after them.", "structure": {"cell": {"a": 5.813, "c": 11.202}, "sites": [["Ag", "2a", 0, 0, 0], ["Zn", "4d", 0, 0.5, 0.25], ["Al", "2b", 0, 0, 0.5], ["Se", "8i", 0.2328, 0.2328, 0.3714]], "relaxed_in": "r²SCAN", "starting_structure": "a calculated one, made by putting other elements into a structure from the Materials Project or the Crystallography Open Database and relaxing it with the learned potential PET-OMat"}, "values": {"host_band_gap_eV": 2.84, "stable_charges": [1, 0, -1], "transition_levels": [{"charges": "+1/0", "above_valence_band_eV": null, "below_conduction_band_eV": null}, {"charges": "0/-1", "above_valence_band_eV": null, "below_conduction_band_eV": null}]}, "ground_state": {"method": "r²SCAN", "program": "our DFT code", "energy_above_hull_meV_per_atom": 10, "magnetic_order": "none"}, "notes_on_the_results": {"notes": ["VASP then ran DD-RSH-CAM on three of the defect's structures and on the perfect cell, with the atoms held. Those are the states that were stable in r²SCAN or might become so, and the hybrid hasn't tested any other charge. The valence-band top is the perfect cell's highest level, moved by r²SCAN's step from its k-point to the true top, and the gap of 2.8 eV is DD-RSH-CAM's by our DFT code. DD-RSH-CAM's share of exact exchange falls from 100% at short range to 16% at long range, which is the inverse of the crystal's electronic permittivity, and is half way between at 0.4 Å.", "A carrier that is widely spread in r²SCAN isn't shown to be localised in the hybrid. In so small a cell its exchange with itself and the size correction then make its level too deep, so that isn't settled. In our tests such acceptors came out 0.15 to 0.35 eV deeper than measured.", "As the Fermi level rises through the gap, the defect's charge goes from +1 to 0, then −1. (+1/0) isn't settled, and came out 0.52 eV above the valence-band top and 2.32 eV below the conduction-band bottom. (0/−1) isn't settled, and came out 0.53 eV above the valence-band top and 2.31 eV below the conduction-band bottom.", "Counting from the valence-band top, the study from r²SCAN's energies, in HSE06's gap of 2.2 eV, has (+1/0) at 0.02 eV; (0/−1) at 0.20 eV. That puts (+1/0) 2.19 eV and (0/−1) 2.01 eV below HSE06's conduction-band bottom.", "At a charge of −1, it has 4 Se at 2.44 Å, where Al had 4 Se at 2.40 Å. At a charge of 0, with one unpaired electron and 43% of the atoms' spin on two Se, it has 4 Se at 2.40 to 2.44 Å, where Al had 4 Se at 2.40 Å. At a charge of +1, it has 4 Se at 2.32 to 2.59 Å, where Al had 4 Se at 2.40 Å, and lies 0.6 Å off the site, and 2 Se atoms have moved 0.7 Å off their sites, and two Se have formed a bond of 2.48 Å."], "on_the_method": {"known_error": "This sort of defect wasn't checked systematically, but donors' levels deeper than 0.1 eV were 0.4 eV from measured ones on average, and anion vacancies' 0.2 eV."}}, "run_times": {"this_property": ["Our DFT code, r²SCAN DFPT permittivity and Born charges with their ground state (8 atoms, 75 k-points, 7×7×7 k-mesh for the density and further k-points of its own for the field's response): 2.0 min on 4 vCPUs (AMD EPYC).", "Our DFT code, RPA@r²SCAN dielectric matrix at one q-point with its ground state (8 atoms, 4 k-points, 789 empty bands, 150 eV screening cutoff): 9 s on 16 vCPUs (AMD EPYC).", "Our DFT code, DD-RSH-CAM single point (8 atoms, 75 k-points): 40 s on 16 vCPUs (AMD EPYC).", "Our DFT code, DD-RSH-CAM's screened stand-in single point with band energies (8 atoms, 75 k-points, bands at 3 k-points): 47 s on 16 vCPUs (AMD EPYC).", "Our DFT code, r²SCAN single point (8 atoms, 75 k-points): 8 s on 4 vCPUs (Intel Xeon Platinum 8488C).", "Our DFT code, HSE06 single point with band energies (8 atoms, 75 k-points, bands at 3 k-points): 44 s on 16 vCPUs (Intel Xeon).", "Our DFT code, r²SCAN single point with band energies (8 atoms, 5×5×5 k-mesh, bands at 4 k-points): 10 s on 4 vCPUs (Intel Xeon).", "Our DFT code, r²SCAN DFPT Γ-point phonons, permittivity and Born charges with their ground state (8 atoms, 75 k-points, 7×7×7 k-mesh for the density and further k-points of its own for the field's response): 45 s on 16 vCPUs (AMD EPYC).", "pydefect, finite-size charge corrections, 15 runs: 2 s each on 4 vCPUs (AMD EPYC), summing to 30 s.", "Its runs, timed or not, include those on the perfect crystal, and the semilocal search for the defect's structures."]}}